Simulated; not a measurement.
{"formula": "C6H9IS3", "space_group": "P-1", "property": "orbital make-up of the electronic states", "method": {"name": "r²SCAN+rVV10, with Löwdin's projections of the states", "program": "our DFT code", "known_error": "In our tests on 61 crystals, our DFT code and VASP agreed within 0.05 eV on a centre and 1 point on a share nine times in ten, but another choice of orbitals often changes a share by 10 to 60% of itself, and typically moves a centre by 0.1 eV, or by 0.3 for an early metal's d and 0.7 for a metal's p."}, "notes": ["Our DFT code projects the states on free atoms' orbitals, made orthogonal by Löwdin's method, and our own script averages over energy, so counts and shares are approximate.", "A shell's centre is the mean energy of the middle 80% of its filled states, over all its element's atoms, and its marks are the means around their 10% and 90% points. Its count includes its share of the bonds, so a formally empty shell has one too.", "Energies are from the valence-band top, and states are counted down to −12 eV, or −17 for C 2p, S 3p and I 5p. A shell may have gaps between its marks, so its centre is a mean and needn't be a level. Weight in a distant band can pull a mark far out, and the centre too.", "The shares of the highest filled and the lowest empty state are means over any states that are degenerate with them. Those within 0.3 eV can differ, since a flatter band nearby can outweigh that state.", "The rest of the states lies in shells that aren't named, such as most elements' outer s, or in no orbital, as between the atoms.", "These states are calculated without spin–orbit coupling, which would split I 5p.", "The remaining notes are on the crystal's structure and ground state.", "In a crystal of molecules, the gap in r²SCAN+rVV10 was typically 35 to 45% narrower than by G₀W₀ in our tests.", "With spin–orbit coupling a gap in r²SCAN+rVV10 is usually too narrow, so it needn't be nearer the real one than the gap without."], "values": {"filled_shells": {"C 2p": {"electrons_per_atom": 3.1, "centre_eV": null, "lower_mark_eV": null, "upper_mark_eV": -3.1}, "H 1s": {"electrons_per_atom": 0.6, "centre_eV": -5.51, "lower_mark_eV": -7.3, "upper_mark_eV": -3.2}, "S 3p": {"electrons_per_atom": 4.0, "centre_eV": null, "lower_mark_eV": null, "upper_mark_eV": -1.1}, "I 5p": {"electrons_per_atom": 5.7, "centre_eV": -0.14, "lower_mark_eV": -0.3, "upper_mark_eV": 0.0}}, "shares_within_0.3_eV_of_the_valence_band_top_percent": {"I 5p": 92, "S 3p": 3, "C 2p": 3, "H 1s": 1, "the rest": 2}, "shares_within_0.3_eV_of_the_conduction_band_bottom_percent": {"C 2p": 68, "S 3p": 17, "H 1s": 3, "the rest": 12}, "shares_of_the_highest_filled_state_percent": {"I 5p": 95, "C 2p": 2, "S 3p": 1, "the rest": 1}, "shares_of_the_lowest_empty_state_percent": {"C 2p": 66, "S 3p": 16, "H 1s": 3, "the rest": 15}}, "structure": {"cell": {"a": 6.442, "b": 7.69, "c": 11.13, "alpha": 73.76, "beta": 81.29, "gamma": 75.67}, "sites": [["C", "2i", 0.1262, 0.4631, 0.1479], ["C", "2i", 0.1967, 0.4055, 0.696], ["C", "2i", 0.2546, 0.8912, 0.4453], ["C", "2i", 0.2715, 0.9017, 0.1306], ["C", "2i", 0.3735, 0.3146, 0.7625], ["C", "2i", 0.3763, 0.3115, 0.638], ["H", "2i", 0.0244, 0.3823, 0.1276], ["H", "2i", 0.1068, 0.6022, 0.0854], ["H", "2i", 0.1624, 0.8098, 0.4176], ["H", "2i", 0.1758, 0.9339, 0.5293], ["H", "2i", 0.1665, 0.8321, 0.2043], ["H", "2i", 0.1978, 0.9489, 0.042], ["H", "2i", 0.2951, 0.3914, 0.1432], ["H", "2i", 0.2803, 1.011, 0.3694], ["H", "2i", 0.3095, 0.0175, 0.1547], ["S", "2i", 0.0595, 0.4757, 0.3095], ["S", "2i", 0.481, 0.2592, 0.8996], ["S", "2i", 0.4889, 0.2498, 0.5058], ["I", "2i", 0.2906, 0.8433, 0.7941]], "relaxed_in": "r²SCAN+rVV10", "starting_structure": "a measured one from the Crystallography Open Database"}, "ground_state": {"method": "r²SCAN+rVV10", "program": "our DFT code", "energy_above_hull_meV_per_atom": 192, "magnetic_order": "none"}, "notes_on_the_results": {"notes": ["Part of C 2p lies far down, among the s bands, which pull its lower mark down to −12.0 eV, and can pull its centre too, which comes out at −6.06 eV, so neither is given as a value.", "Part of S 3p lies far down, among the s bands, which pull its lower mark down to −9.8 eV, and can pull its centre too, which comes out at −4.15 eV, so neither is given as a value."]}, "run_times": {"this_property": ["Our DFT code, r²SCAN+rVV10 single point with density of states (38 atoms, 48 k-points, 432-point k-mesh for the density of states): 91 s on 16 vCPUs (AMD EPYC)."]}}